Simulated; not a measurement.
{"material": "amorphous Sc₀.₇Ga₀.₃O₁.₅ on GaN", "family": "amorphous insulators on GaN and silicon carbide", "design": {"channel": "GaN", "host": "Sc", "guest": "Ga", "share": 0.3, "nitrogen": 0}, "what": "one periodic stack of amorphous Sc₀.₇Ga₀.₃O₁.₅ and GaN(0001), with two interfaces", "formula": "Ga134Sc32H18N120O78", "method": "Quenched from the melt with the learned potential PET-MAD, and partly relaxed in r²SCAN with the channel's inner planes held. The barriers use this stack's line-up, HSE06 edges for the channel, and dielectric-dependent PBE0 edges for the vibrating glass. The channel is two mirrored halves, whose backs are capped with hydrogen and face each other across a gap.", "check_against_measurements": {"summary": "Barriers for holes were compared with 18 photoemission values from three groups, mostly of simple oxides on GaN. A change of insulator within one group's values was 0.63 eV off, against 1.03 eV for predicting no change, but among the metal oxides alone it was hardly better than predicting no change. Barriers for electrons failed the same check (1.6 eV off, no better than no change), and oxynitrides, the interface's own dipole and the other properties are unchecked.", "properties": {"barrier for holes": {"bar": "missed, with an error in a change of 0.63 eV, where 0.5 was allowed and predicting no change gives 1.03", "least_change_taken_as_resolved": "0.65 eV"}}, "failed": {"barrier for electrons": "an error in a change of 1.63 eV, against a bar of 0.50 and 1.60 for predicting no change"}}, "known_limit": "Against 12 measured cases on GaN and SiC, ten of this method's conduction edges were within about 0.8 eV, as often high as low. MgO's was about 3 eV too low, and that of an oxide of Al and Ti 1.5 eV too high. So a change in the barrier for electrons between insulators was no better than predicting none.", "caveats": ["By our own rule, a cell is partly crystallised if its cations' strongest Bragg peak is over half a perfect crystal's. Glassy ones have 0.15 to 0.4 of it, and some lie between.", "The hybrid's gaps of these glasses can miss those of real films by about 2 eV either way. Silica's is 9.9 eV against a measured 8.9 (Afanas'ev and Stesmans, 2000), and MgO's barriers on GaN are 2.3 eV for holes and 0.1 for electrons, against a measured 1.2 and 2.8 (Supardan and colleagues, 2019)."], "quench_ps": 13.8, "partly_crystallised": false, "strongest_bragg_peak_of_the_cations": 0.384, "barriers_ev": {"electrons": 1.79, "holes": 0.769}, "r2scan_gap_at_one_k_point_ev": 1.964, "largest_force_left_ev_angstrom": 0.102, "structure_from_learned_potential": {"lattice_angstrom": [[9.567, 5.524, 0.0], [-9.567, 5.524, 0.0], [0.0, 0.0, 46.182]], "sites_fractional": [["Ga", 0.0023, 0.5042, 0.6091], ["Ga", 0.1689, 0.8385, 0.6084], ["Ga", 0.0024, 0.005, 0.6071], ["Ga", 0.1708, 0.3391, 0.6071], ["Ga", 0.3354, 0.6725, 0.6077], ["Ga", 0.3346, 0.17, 0.6078], ["Ga", 0.5026, 0.5056, 0.6067], ["Ga", 0.6698, 0.8397, 0.6081], ["Ga", 0.5013, 0.004, 0.6075], ["Ga", 0.6707, 0.3362, 0.6067], ["Ga", 0.8354, 0.6708, 0.608], ["Ga", 0.8344, 0.1688, 0.607], ["N", 0.1681, 0.6712, 0.5942], ["N", 0.3345, 0.0036, 0.5939], ["N", 0.1697, 0.171, 0.5933], ["N", 0.3366, 0.5069, 0.5932], ["N", 0.5021, 0.8378, 0.5939], ["N", 0.5023, 0.3366, 0.594], ["N", 0.6699, 0.6723, 0.5937], ["N", 0.8358, 0.0031, 0.5932], ["N", 0.6673, 0.169, 0.5931], ["N", 0.836, 0.5041, 0.5939], ["N", 0.0024, 0.8369, 0.594], ["N", 0.0021, 0.3378, 0.5944], ["Ga", 0.1668, 0.6672, 0.5518], ["Ga", 0.3333, 0.0003, 0.5515], ["Ga", 0.1671, 0.1671, 0.5513], ["Ga", 0.3338, 0.5011, 0.5512], ["Ga", 0.5004, 0.8338, 0.5516], ["Ga", 0.5002, 0.3335, 0.5515], ["Ga", 0.6674, 0.6677, 0.5515], ["Ga", 0.8335, 0.0001, 0.5513], ["Ga", 0.6666, 0.1667, 0.5511], ["Ga", 0.8341, 0.5008, 0.5516], ["Ga", 0.0004, 0.8336, 0.5516], ["Ga", 0.0003, 0.3342, 0.5518], ["N", 0.0, 0.5, 0.5374], ["N", 0.1667, 0.8333, 0.5374], ["N", 0.0, 0.0, 0.5374], ["N", 0.1667, 0.3333, 0.5374], ["N", 0.3333, 0.6667, 0.5374], ["N", 0.3333, 0.1667, 0.5374], ["N", 0.5, 0.5, 0.5374], ["N", 0.6667, 0.8333, 0.5374], ["N", 0.5, 0.0, 0.5374], ["N", 0.6667, 0.3333, 0.5374], ["N", 0.8333, 0.6667, 0.5374], ["N", 0.8333, 0.1667, 0.5374], ["Ga", 0.0, 0.5, 0.4951], ["Ga", 0.1667, 0.8333, 0.4951], ["Ga", 0.0, 0.0, 0.4951], ["Ga", 0.1667, 0.3333, 0.4951], ["Ga", 0.3333, 0.6667, 0.4951], ["Ga", 0.3333, 0.1667, 0.4951], ["Ga", 0.5, 0.5, 0.4951], ["Ga", 0.6667, 0.8333, 0.4951], ["Ga", 0.5, 0.0, 0.4951], ["Ga", 0.6667, 0.3333, 0.4951], ["Ga", 0.8333, 0.6667, 0.4951], ["Ga", 0.8333, 0.1667, 0.4951], ["N", 0.1667, 0.6667, 0.4812], ["N", 0.3333, 1.0, 0.4812], ["N", 0.1667, 0.1667, 0.4812], ["N", 0.3333, 0.5, 0.4812], ["N", 0.5, 0.8333, 0.4812], ["N", 0.5, 0.3333, 0.4812], ["N", 0.6667, 0.6667, 0.4812], ["N", 0.8333, 1.0, 0.4812], ["N", 0.6667, 0.1667, 0.4812], ["N", 0.8333, 0.5, 0.4812], ["N", 0.0, 0.8333, 0.4812], ["N", 1.0, 0.3333, 0.4812], ["Ga", 0.1667, 0.6667, 0.4388], ["Ga", 0.3333, 1.0, 0.4388], ["Ga", 0.1667, 0.1667, 0.4388], ["Ga", 0.3333, 0.5, 0.4388], ["Ga", 0.5, 0.8333, 0.4388], ["Ga", 0.5, 0.3333, 0.4388], ["Ga", 0.6667, 0.6667, 0.4388], ["Ga", 0.8333, 1.0, 0.4388], ["Ga", 0.6667, 0.1667, 0.4388], ["Ga", 0.8333, 0.5, 0.4388], ["Ga", 0.0, 0.8333, 0.4388], ["Ga", 1.0, 0.3333, 0.4388], ["N", 0.0, 0.5, 0.425], ["N", 0.1667, 0.8333, 0.425], ["N", 0.0, 0.0, 0.425], ["N", 0.1667, 0.3333, 0.425], ["N", 0.3333, 0.6667, 0.425], ["N", 0.3333, 0.1667, 0.425], ["N", 0.5, 0.5, 0.425], ["N", 0.6667, 0.8333, 0.425], ["N", 0.5, 0.0, 0.425], ["N", 0.6667, 0.3333, 0.425], ["N", 0.8333, 0.6667, 0.425], ["N", 0.8333, 0.1667, 0.425], ["Ga", 0.0, 0.5, 0.3826], ["Ga", 0.1667, 0.8333, 0.3826], ["Ga", 0.0, 0.0, 0.3826], ["Ga", 0.1667, 0.3333, 0.3826], ["Ga", 0.3333, 0.6667, 0.3826], ["Ga", 0.3333, 0.1667, 0.3826], ["Ga", 0.5, 0.5, 0.3826], ["Ga", 0.6667, 0.8333, 0.3826], ["Ga", 0.5, 0.0, 0.3826], ["Ga", 0.6667, 0.3333, 0.3826], ["Ga", 0.8333, 0.6667, 0.3826], ["Ga", 0.8333, 0.1667, 0.3826], ["N", 0.1667, 0.6667, 0.3687], ["N", 0.3333, 1.0, 0.3687], ["N", 0.1667, 0.1667, 0.3687], ["N", 0.3333, 0.5, 0.3687], ["N", 0.5, 0.8333, 0.3687], ["N", 0.5, 0.3333, 0.3687], ["N", 0.6667, 0.6667, 0.3687], ["N", 0.8333, 1.0, 0.3687], ["N", 0.6667, 0.1667, 0.3687], ["N", 0.8333, 0.5, 0.3687], ["N", 0.0, 0.8333, 0.3687], ["N", 1.0, 0.3333, 0.3687], ["H", 0.3333, 1.0, 0.3466], ["H", 0.1667, 0.1667, 0.3466], ["H", 0.3333, 0.5, 0.3466], ["H", 0.5, 0.8333, 0.3466], ["H", 0.6667, 0.6667, 0.3466], ["H", 0.6667, 0.1667, 0.3466], ["H", 0.8333, 0.5, 0.3466], ["H", 0.0, 0.8333, 0.3466], ["H", 1.0, 0.3333, 0.3466], ["Ga", 0.9944, 0.4905, 0.0007], ["Ga", 0.1663, 0.8251, 0.9995], ["Ga", 0.9998, 0.9928, 0.0001], ["Ga", 0.1618, 0.3235, 0.9997], ["Ga", 0.3306, 0.6576, 0.0008], ["Ga", 0.333, 0.1607, 0.9988], ["Ga", 0.4952, 0.4909, 0.0014], ["Ga", 0.6609, 0.828, 0.9974], ["Ga", 0.4974, 0.9948, 0.0], ["Ga", 0.6637, 0.3209, 0.0018], ["Ga", 0.8309, 0.6604, 0.0077], ["Ga", 0.8322, 0.1538, 0.9975], ["N", 0.1633, 0.6579, 0.0137], ["N", 0.3296, 0.9939, 0.0139], ["N", 0.1655, 0.1594, 0.0135], ["N", 0.3286, 0.4914, 0.0144], ["N", 0.4968, 0.8253, 0.0137], ["N", 0.4981, 0.3252, 0.0144], ["N", 0.6633, 0.6623, 0.0131], ["N", 0.8304, 0.988, 0.0133], ["N", 0.6685, 0.1567, 0.0139], ["N", 0.829, 0.4925, 0.0149], ["N", 0.9999, 0.826, 0.0145], ["N", 0.9949, 0.3242, 0.0134], ["Ga", 0.1666, 0.666, 0.0561], ["Ga", 0.3333, 0.9998, 0.056], ["Ga", 0.1672, 0.1662, 0.0559], ["Ga", 0.332, 0.4988, 0.0565], ["Ga", 0.4999, 0.8326, 0.0559], ["Ga", 0.4992, 0.3316, 0.0564], ["Ga", 0.6646, 0.6671, 0.0567], ["Ga", 0.8327, 0.9987, 0.0556], ["Ga", 0.6675, 0.1644, 0.0561], ["Ga", 0.833, 0.4976, 0.0575], ["Ga", 0.0021, 0.8346, 0.0571], ["Ga", 0.9991, 0.3312, 0.0558], ["N", 0.0, 0.5, 0.0701], ["N", 0.1667, 0.8333, 0.0701], ["N", 0.0, 0.0, 0.0701], ["N", 0.1667, 0.3333, 0.0701], ["N", 0.3333, 0.6667, 0.0701], ["N", 0.3333, 0.1667, 0.0701], ["N", 0.5, 0.5, 0.0701], ["N", 0.6667, 0.8333, 0.0701], ["N", 0.5, 0.0, 0.0701], ["N", 0.6667, 0.3333, 0.0701], ["N", 0.8333, 0.6667, 0.0701], ["N", 0.8333, 0.1667, 0.0701], ["Ga", 0.0, 0.5, 0.1125], ["Ga", 0.1667, 0.8333, 0.1125], ["Ga", 0.0, 0.0, 0.1125], ["Ga", 0.1667, 0.3333, 0.1125], ["Ga", 0.3333, 0.6667, 0.1125], ["Ga", 0.3333, 0.1667, 0.1125], ["Ga", 0.5, 0.5, 0.1125], ["Ga", 0.6667, 0.8333, 0.1125], ["Ga", 0.5, 0.0, 0.1125], ["Ga", 0.6667, 0.3333, 0.1125], ["Ga", 0.8333, 0.6667, 0.1125], ["Ga", 0.8333, 0.1667, 0.1125], ["N", 0.1667, 0.6667, 0.1263], ["N", 0.3333, 1.0, 0.1263], ["N", 0.1667, 0.1667, 0.1263], ["N", 0.3333, 0.5, 0.1263], ["N", 0.5, 0.8333, 0.1263], ["N", 0.5, 0.3333, 0.1263], ["N", 0.6667, 0.6667, 0.1263], ["N", 0.8333, 1.0, 0.1263], ["N", 0.6667, 0.1667, 0.1263], ["N", 0.8333, 0.5, 0.1263], ["N", 0.0, 0.8333, 0.1263], ["N", 1.0, 0.3333, 0.1263], ["Ga", 0.1667, 0.6667, 0.1687], ["Ga", 0.3333, 1.0, 0.1687], ["Ga", 0.1667, 0.1667, 0.1687], ["Ga", 0.3333, 0.5, 0.1687], ["Ga", 0.5, 0.8333, 0.1687], ["Ga", 0.5, 0.3333, 0.1687], ["Ga", 0.6667, 0.6667, 0.1687], ["Ga", 0.8333, 1.0, 0.1687], ["Ga", 0.6667, 0.1667, 0.1687], ["Ga", 0.8333, 0.5, 0.1687], ["Ga", 0.0, 0.8333, 0.1687], ["Ga", 1.0, 0.3333, 0.1687], ["N", 0.0, 0.5, 0.1826], ["N", 0.1667, 0.8333, 0.1826], ["N", 0.0, 0.0, 0.1826], ["N", 0.1667, 0.3333, 0.1826], ["N", 0.3333, 0.6667, 0.1826], ["N", 0.3333, 0.1667, 0.1826], ["N", 0.5, 0.5, 0.1826], ["N", 0.6667, 0.8333, 0.1826], ["N", 0.5, 0.0, 0.1826], ["N", 0.6667, 0.3333, 0.1826], ["N", 0.8333, 0.6667, 0.1826], ["N", 0.8333, 0.1667, 0.1826], ["Ga", 0.0, 0.5, 0.2249], ["Ga", 0.1667, 0.8333, 0.2249], ["Ga", 0.0, 0.0, 0.2249], ["Ga", 0.1667, 0.3333, 0.2249], ["Ga", 0.3333, 0.6667, 0.2249], ["Ga", 0.3333, 0.1667, 0.2249], ["Ga", 0.5, 0.5, 0.2249], ["Ga", 0.6667, 0.8333, 0.2249], ["Ga", 0.5, 0.0, 0.2249], ["Ga", 0.6667, 0.3333, 0.2249], ["Ga", 0.8333, 0.6667, 0.2249], ["Ga", 0.8333, 0.1667, 0.2249], ["N", 0.1667, 0.6667, 0.2388], ["N", 0.3333, 1.0, 0.2388], ["N", 0.1667, 0.1667, 0.2388], ["N", 0.3333, 0.5, 0.2388], ["N", 0.5, 0.8333, 0.2388], ["N", 0.5, 0.3333, 0.2388], ["N", 0.6667, 0.6667, 0.2388], ["N", 0.8333, 1.0, 0.2388], ["N", 0.6667, 0.1667, 0.2388], ["N", 0.8333, 0.5, 0.2388], ["N", 0.0, 0.8333, 0.2388], ["N", 1.0, 0.3333, 0.2388], ["H", 0.3333, 1.0, 0.2609], ["H", 0.1667, 0.1667, 0.2609], ["H", 0.3333, 0.5, 0.2609], ["H", 0.5, 0.8333, 0.2609], ["H", 0.6667, 0.6667, 0.2609], ["H", 0.6667, 0.1667, 0.2609], ["H", 0.8333, 0.5, 0.2609], ["H", 0.0, 0.8333, 0.2609], ["H", 1.0, 0.3333, 0.2609], ["Sc", 0.9706, 0.9357, 0.8768], ["Sc", 0.1053, 0.24, 0.8325], ["O", 0.4988, 0.0102, 0.6481], ["O", 0.991, 0.8941, 0.7693], ["Ga", 0.5474, 0.3074, 0.8244], ["Sc", 0.9794, 0.873, 0.8112], ["O", 0.9731, 0.2827, 0.854], ["O", 0.5243, 0.1807, 0.6923], ["O", 0.8441, 0.795, 0.907], ["O", 0.0029, 0.6828, 0.6944], ["O", 0.1552, 0.4641, 0.9134], ["Sc", 0.5507, 0.7246, 0.7687], ["O", 0.6703, 0.8479, 0.6482], ["Ga", 0.6844, 0.5014, 0.7721], ["Ga", 0.2655, 0.799, 0.8208], ["O", 0.3034, 0.4496, 0.7572], ["O", 0.3378, 0.1726, 0.6486], ["O", 0.4903, 0.2631, 0.8631], ["Sc", 0.9936, 0.2481, 0.9291], ["O", 0.8286, 0.3371, 0.6981], ["Sc", 0.3496, 0.8632, 0.746], ["O", 0.8183, 0.875, 0.8385], ["O", 0.1753, 0.8515, 0.6493], ["O", 0.3277, 0.6486, 0.9596], ["O", 0.1611, 0.0213, 0.6959], ["Sc", 0.6751, 0.6825, 0.6746], ["O", 0.0975, 0.0507, 0.8393], ["Sc", 0.4711, 0.8358, 0.9393], ["Ga", 0.8308, 0.0197, 0.6729], ["Ga", 0.4471, 0.4023, 0.8725], ["Ga", 0.8138, 0.4006, 0.9375], ["O", 0.0088, 0.0153, 0.647], ["O", 0.598, 0.5879, 0.7539], ["O", 0.1682, 0.9762, 0.896], ["O", 0.8382, 0.8645, 0.6907], ["O", 0.8572, 0.1275, 0.959], ["O", 0.7126, 0.4733, 0.9202], ["Sc", 0.1656, 0.68, 0.6732], ["Sc", 0.9979, 0.8492, 0.6736], ["Ga", 0.8307, 0.2843, 0.8308], ["O", 0.8302, 0.6627, 0.8077], ["O", 0.9572, 0.0761, 0.9066], ["O", 0.2627, 0.197, 0.7512], ["Sc", 0.3022, 0.0985, 0.8489], ["Sc", 0.1749, 0.7957, 0.8805], ["Ga", 0.6697, 0.1664, 0.6667], ["O", 0.5575, 0.7322, 0.8137], ["O", 0.1029, 0.7781, 0.8032], ["O", 0.8563, 0.5368, 0.7592], ["O", 0.57, 0.4625, 0.8064], ["Sc", 0.8434, 0.5125, 0.6747], ["O", 0.1803, 0.5173, 0.6966], ["O", 0.8098, 0.1507, 0.6461], ["O", 0.3092, 0.7893, 0.9118], ["Sc", 0.514, 0.3475, 0.6702], ["Sc", 0.9438, 0.4199, 0.7666], ["O", 0.3352, 0.6798, 0.6483], ["O", 0.6997, 0.0807, 0.8242], ["Sc", 0.0307, 0.7345, 0.7594], ["O", 0.6488, 0.8288, 0.9567], ["O", 0.481, 0.4776, 0.9621], ["O", 0.9764, 0.7615, 0.8591], ["O", 0.6609, 0.3099, 0.9625], ["Sc", 0.4306, 0.3826, 0.7376], ["Sc", 0.3127, 0.4665, 0.9373], ["O", 0.691, 0.293, 0.8096], ["Sc", 0.166, 0.1842, 0.671], ["Sc", 0.1476, 0.6408, 0.9366], ["Sc", 0.647, 0.2178, 0.7295], ["Ga", 0.7005, 0.9199, 0.8183], ["O", 0.3955, 0.3817, 0.9105], ["O", 0.996, 0.1863, 0.6866], ["O", 0.5798, 0.3331, 0.7502], ["O", 0.5047, 0.6753, 0.6913], ["O", 0.3405, 0.1607, 0.9582], ["O", 0.2945, 0.3301, 0.8484], ["Sc", 0.6658, 0.6465, 0.8294], ["Sc", 0.8187, 0.6096, 0.8887], ["O", 0.5135, 0.0489, 0.7508], ["Sc", 0.5087, 0.8469, 0.6755], ["O", 0.1359, 0.6262, 0.7562], ["O", 0.8386, 0.6777, 0.6483], ["O", 0.6758, 0.0282, 0.6925], ["O", 0.7242, 0.9244, 0.7772], ["Ga", 0.9986, 0.3404, 0.7002], ["O", 0.0261, 0.2053, 0.7916], ["O", 0.9749, 0.4937, 0.9611], ["O", 0.3547, 0.352, 0.6951], ["O", 0.8737, 0.3178, 0.9115], ["O", 0.0103, 0.9675, 0.9606], ["O", 0.1593, 0.8152, 0.9596], ["O", 0.3396, 0.8484, 0.6961], ["O", 0.51, 0.5112, 0.6469], ["Sc", 0.8434, 0.93, 0.9366], ["O", 0.0544, 0.3648, 0.7394], ["O", 0.017, 0.6228, 0.9046], ["O", 0.4071, 0.1333, 0.8112], ["O", 0.6687, 0.5051, 0.6918], ["O", 0.3118, 0.9256, 0.8511], ["O", 0.9692, 0.4361, 0.8082], ["Ga", 0.2362, 0.554, 0.7377], ["O", 0.0064, 0.5252, 0.6488], ["Sc", 0.0133, 0.453, 0.8803], ["Sc", 0.3366, 0.0133, 0.6758], ["Ga", 0.1417, 0.2676, 0.758], ["Sc", 0.5173, 0.3482, 0.9395], ["O", 0.791, 0.2105, 0.7597], ["Ga", 0.8641, 0.0912, 0.7635], ["Sc", 0.3438, 0.5149, 0.6706], ["O", 0.9981, 0.0995, 0.7391], ["O", 0.6233, 0.5601, 0.8682], ["O", 0.1945, 0.8992, 0.7419], ["O", 0.1542, 0.6483, 0.8486], ["O", 0.4849, 0.9811, 0.9611], ["O", 0.2009, 0.3513, 0.6461], ["Ga", 0.1215, 0.02, 0.7389], ["Sc", 0.9619, 0.5994, 0.8274], ["O", 0.6781, 0.3318, 0.6474], ["Sc", 0.5492, 0.0827, 0.7935], ["Sc", 0.183, 0.9885, 0.9394], ["O", 0.4095, 0.7201, 0.7425], ["O", 0.4019, 0.8686, 0.7936], ["O", 0.8529, 0.459, 0.8592], ["O", 0.1603, 0.3195, 0.9598]]}, "structure_after_r2scan": {"lattice_angstrom": [[9.567, 5.524, 0.0], [-9.567, 5.524, 0.0], [0.0, 0.0, 46.182]], "sites_fractional": [["Ga", 0.0038, 0.5056, 0.609], ["Ga", 0.1705, 0.8397, 0.6084], ["Ga", 0.004, 0.0062, 0.6071], ["Ga", 0.1724, 0.3399, 0.6069], ["Ga", 0.3371, 0.6737, 0.6076], ["Ga", 0.336, 0.1709, 0.6077], ["Ga", 0.5044, 0.5068, 0.6064], ["Ga", 0.6711, 0.8407, 0.608], ["Ga", 0.5029, 0.0051, 0.6076], ["Ga", 0.6725, 0.3372, 0.6066], ["Ga", 0.8371, 0.6721, 0.608], ["Ga", 0.8355, 0.1694, 0.6068], ["N", 0.1697, 0.6726, 0.5942], ["N", 0.3362, 0.0046, 0.5939], ["N", 0.1713, 0.172, 0.5933], ["N", 0.3383, 0.5081, 0.5932], ["N", 0.5037, 0.8392, 0.5938], ["N", 0.5039, 0.3377, 0.594], ["N", 0.6717, 0.6736, 0.5937], ["N", 0.8373, 0.0041, 0.5932], ["N", 0.6687, 0.17, 0.593], ["N", 0.8375, 0.5055, 0.5939], ["N", 0.004, 0.8381, 0.594], ["N", 0.0034, 0.3387, 0.5944], ["Ga", 0.167, 0.6675, 0.5519], ["Ga", 0.3336, 0.0004, 0.5516], ["Ga", 0.1673, 0.1672, 0.5513], ["Ga", 0.334, 0.5013, 0.5512], ["Ga", 0.5006, 0.8341, 0.5516], ["Ga", 0.5003, 0.3336, 0.5515], ["Ga", 0.6678, 0.668, 0.5516], ["Ga", 0.8337, 0.0002, 0.5513], ["Ga", 0.6666, 0.1667, 0.5512], ["Ga", 0.8343, 0.5011, 0.5517], ["Ga", 0.0006, 0.8338, 0.5517], ["Ga", 0.0005, 0.3344, 0.5518], ["N", 0.0, 0.5, 0.5374], ["N", 0.1667, 0.8333, 0.5374], ["N", 0.0, 0.0, 0.5374], ["N", 0.1667, 0.3333, 0.5374], ["N", 0.3333, 0.6667, 0.5374], ["N", 0.3333, 0.1667, 0.5374], ["N", 0.5, 0.5, 0.5374], ["N", 0.6667, 0.8333, 0.5374], ["N", 0.5, 0.0, 0.5374], ["N", 0.6667, 0.3333, 0.5374], ["N", 0.8333, 0.6667, 0.5374], ["N", 0.8333, 0.1667, 0.5374], ["Ga", 0.0, 0.5, 0.4951], ["Ga", 0.1667, 0.8333, 0.4951], ["Ga", 0.0, 0.0, 0.4951], ["Ga", 0.1667, 0.3333, 0.4951], ["Ga", 0.3333, 0.6667, 0.4951], ["Ga", 0.3333, 0.1667, 0.4951], ["Ga", 0.5, 0.5, 0.4951], ["Ga", 0.6667, 0.8333, 0.4951], ["Ga", 0.5, 0.0, 0.4951], ["Ga", 0.6667, 0.3333, 0.4951], ["Ga", 0.8333, 0.6667, 0.4951], ["Ga", 0.8333, 0.1667, 0.4951], ["N", 0.1667, 0.6667, 0.4812], ["N", 0.3333, 1.0, 0.4812], ["N", 0.1667, 0.1667, 0.4812], ["N", 0.3333, 0.5, 0.4812], ["N", 0.5, 0.8333, 0.4812], ["N", 0.5, 0.3333, 0.4812], ["N", 0.6667, 0.6667, 0.4812], ["N", 0.8333, 1.0, 0.4812], ["N", 0.6667, 0.1667, 0.4812], ["N", 0.8333, 0.5, 0.4812], ["N", 0.0, 0.8333, 0.4812], ["N", 1.0, 0.3333, 0.4812], ["Ga", 0.1667, 0.6667, 0.4388], ["Ga", 0.3333, 1.0, 0.4388], ["Ga", 0.1667, 0.1667, 0.4388], ["Ga", 0.3333, 0.5, 0.4388], ["Ga", 0.5, 0.8333, 0.4388], ["Ga", 0.5, 0.3333, 0.4388], ["Ga", 0.6667, 0.6667, 0.4388], ["Ga", 0.8333, 1.0, 0.4388], ["Ga", 0.6667, 0.1667, 0.4388], ["Ga", 0.8333, 0.5, 0.4388], ["Ga", 0.0, 0.8333, 0.4388], ["Ga", 1.0, 0.3333, 0.4388], ["N", 0.0, 0.5, 0.425], ["N", 0.1667, 0.8333, 0.425], ["N", 0.0, 0.0, 0.425], ["N", 0.1667, 0.3333, 0.425], ["N", 0.3333, 0.6667, 0.425], ["N", 0.3333, 0.1667, 0.425], ["N", 0.5, 0.5, 0.425], ["N", 0.6667, 0.8333, 0.425], ["N", 0.5, 0.0, 0.425], ["N", 0.6667, 0.3333, 0.425], ["N", 0.8333, 0.6667, 0.425], ["N", 0.8333, 0.1667, 0.425], ["Ga", 0.0, 0.5, 0.3826], ["Ga", 0.1667, 0.8333, 0.3826], ["Ga", 0.0, 0.0, 0.3826], ["Ga", 0.1667, 0.3333, 0.3826], ["Ga", 0.3333, 0.6667, 0.3826], ["Ga", 0.3333, 0.1667, 0.3826], ["Ga", 0.5, 0.5, 0.3826], ["Ga", 0.6667, 0.8333, 0.3826], ["Ga", 0.5, 0.0, 0.3826], ["Ga", 0.6667, 0.3333, 0.3826], ["Ga", 0.8333, 0.6667, 0.3826], ["Ga", 0.8333, 0.1667, 0.3826], ["N", 0.1667, 0.6667, 0.3687], ["N", 0.3333, 1.0, 0.3687], ["N", 0.1667, 0.1667, 0.3687], ["N", 0.3333, 0.5, 0.3687], ["N", 0.5, 0.8333, 0.3687], ["N", 0.5, 0.3333, 0.3687], ["N", 0.6667, 0.6667, 0.3687], ["N", 0.8333, 1.0, 0.3687], ["N", 0.6667, 0.1667, 0.3687], ["N", 0.8333, 0.5, 0.3687], ["N", 0.0, 0.8333, 0.3687], ["N", 1.0, 0.3333, 0.3687], ["H", 0.3333, 1.0, 0.3466], ["H", 0.1667, 0.1667, 0.3466], ["H", 0.3333, 0.5, 0.3466], ["H", 0.5, 0.8333, 0.3466], ["H", 0.6667, 0.6667, 0.3466], ["H", 0.6667, 0.1667, 0.3466], ["H", 0.8333, 0.5, 0.3466], ["H", 0.0, 0.8333, 0.3466], ["H", 1.0, 0.3333, 0.3466], ["Ga", 0.9929, 0.493, 0.0003], ["Ga", 0.1655, 0.8283, 0.9995], ["Ga", 0.9989, 0.9957, 0.0], ["Ga", 0.1611, 0.3267, 0.9996], ["Ga", 0.3301, 0.6612, 0.0004], ["Ga", 0.3321, 0.1638, 0.9984], ["Ga", 0.4944, 0.4941, 0.001], ["Ga", 0.6598, 0.8315, 0.997], ["Ga", 0.4965, 0.9983, 0.9997], ["Ga", 0.6619, 0.324, 0.0014], ["Ga", 0.8307, 0.6635, 0.0074], ["Ga", 0.8318, 0.1575, 0.9975], ["N", 0.1623, 0.6604, 0.0135], ["N", 0.329, 0.9972, 0.0138], ["N", 0.165, 0.1625, 0.0134], ["N", 0.3281, 0.4948, 0.0142], ["N", 0.4961, 0.8288, 0.0136], ["N", 0.4968, 0.3282, 0.0143], ["N", 0.6629, 0.6654, 0.0129], ["N", 0.8297, 0.991, 0.0132], ["N", 0.6677, 0.1601, 0.0137], ["N", 0.8279, 0.495, 0.0148], ["N", 0.9995, 0.829, 0.0146], ["N", 0.9946, 0.3274, 0.0134], ["Ga", 0.1665, 0.6662, 0.0559], ["Ga", 0.3332, 0.0004, 0.0558], ["Ga", 0.1672, 0.1667, 0.0557], ["Ga", 0.3317, 0.4992, 0.0562], ["Ga", 0.4998, 0.8331, 0.0557], ["Ga", 0.4989, 0.3319, 0.0562], ["Ga", 0.6644, 0.6675, 0.0564], ["Ga", 0.8325, 0.999, 0.0554], ["Ga", 0.6673, 0.1649, 0.0558], ["Ga", 0.8328, 0.4978, 0.0573], ["Ga", 0.0021, 0.8349, 0.057], ["Ga", 0.999, 0.3317, 0.0557], ["N", 0.0, 0.5, 0.0701], ["N", 0.1667, 0.8333, 0.0701], ["N", 0.0, 0.0, 0.0701], ["N", 0.1667, 0.3333, 0.0701], ["N", 0.3333, 0.6667, 0.0701], ["N", 0.3333, 0.1667, 0.0701], ["N", 0.5, 0.5, 0.0701], ["N", 0.6667, 0.8333, 0.0701], ["N", 0.5, 0.0, 0.0701], ["N", 0.6667, 0.3333, 0.0701], ["N", 0.8333, 0.6667, 0.0701], ["N", 0.8333, 0.1667, 0.0701], ["Ga", 0.0, 0.5, 0.1125], ["Ga", 0.1667, 0.8333, 0.1125], ["Ga", 0.0, 0.0, 0.1125], ["Ga", 0.1667, 0.3333, 0.1125], ["Ga", 0.3333, 0.6667, 0.1125], ["Ga", 0.3333, 0.1667, 0.1125], ["Ga", 0.5, 0.5, 0.1125], ["Ga", 0.6667, 0.8333, 0.1125], ["Ga", 0.5, 0.0, 0.1125], ["Ga", 0.6667, 0.3333, 0.1125], ["Ga", 0.8333, 0.6667, 0.1125], ["Ga", 0.8333, 0.1667, 0.1125], ["N", 0.1667, 0.6667, 0.1263], ["N", 0.3333, 1.0, 0.1263], ["N", 0.1667, 0.1667, 0.1263], ["N", 0.3333, 0.5, 0.1263], ["N", 0.5, 0.8333, 0.1263], ["N", 0.5, 0.3333, 0.1263], ["N", 0.6667, 0.6667, 0.1263], ["N", 0.8333, 1.0, 0.1263], ["N", 0.6667, 0.1667, 0.1263], ["N", 0.8333, 0.5, 0.1263], ["N", 0.0, 0.8333, 0.1263], ["N", 1.0, 0.3333, 0.1263], ["Ga", 0.1667, 0.6667, 0.1687], ["Ga", 0.3333, 1.0, 0.1687], ["Ga", 0.1667, 0.1667, 0.1687], ["Ga", 0.3333, 0.5, 0.1687], ["Ga", 0.5, 0.8333, 0.1687], ["Ga", 0.5, 0.3333, 0.1687], ["Ga", 0.6667, 0.6667, 0.1687], ["Ga", 0.8333, 1.0, 0.1687], ["Ga", 0.6667, 0.1667, 0.1687], ["Ga", 0.8333, 0.5, 0.1687], ["Ga", 0.0, 0.8333, 0.1687], ["Ga", 1.0, 0.3333, 0.1687], ["N", 0.0, 0.5, 0.1826], ["N", 0.1667, 0.8333, 0.1826], ["N", 0.0, 0.0, 0.1826], ["N", 0.1667, 0.3333, 0.1826], ["N", 0.3333, 0.6667, 0.1826], ["N", 0.3333, 0.1667, 0.1826], ["N", 0.5, 0.5, 0.1826], ["N", 0.6667, 0.8333, 0.1826], ["N", 0.5, 0.0, 0.1826], ["N", 0.6667, 0.3333, 0.1826], ["N", 0.8333, 0.6667, 0.1826], ["N", 0.8333, 0.1667, 0.1826], ["Ga", 0.0, 0.5, 0.2249], ["Ga", 0.1667, 0.8333, 0.2249], ["Ga", 0.0, 0.0, 0.2249], ["Ga", 0.1667, 0.3333, 0.2249], ["Ga", 0.3333, 0.6667, 0.2249], ["Ga", 0.3333, 0.1667, 0.2249], ["Ga", 0.5, 0.5, 0.2249], ["Ga", 0.6667, 0.8333, 0.2249], ["Ga", 0.5, 0.0, 0.2249], ["Ga", 0.6667, 0.3333, 0.2249], ["Ga", 0.8333, 0.6667, 0.2249], ["Ga", 0.8333, 0.1667, 0.2249], ["N", 0.1667, 0.6667, 0.2388], ["N", 0.3333, 1.0, 0.2388], ["N", 0.1667, 0.1667, 0.2388], ["N", 0.3333, 0.5, 0.2388], ["N", 0.5, 0.8333, 0.2388], ["N", 0.5, 0.3333, 0.2388], ["N", 0.6667, 0.6667, 0.2388], ["N", 0.8333, 1.0, 0.2388], ["N", 0.6667, 0.1667, 0.2388], ["N", 0.8333, 0.5, 0.2388], ["N", 0.0, 0.8333, 0.2388], ["N", 1.0, 0.3333, 0.2388], ["H", 0.3333, 1.0, 0.2609], ["H", 0.1667, 0.1667, 0.2609], ["H", 0.3333, 0.5, 0.2609], ["H", 0.5, 0.8333, 0.2609], ["H", 0.6667, 0.6667, 0.2609], ["H", 0.6667, 0.1667, 0.2609], ["H", 0.8333, 0.5, 0.2609], ["H", 0.0, 0.8333, 0.2609], ["H", 1.0, 0.3333, 0.2609], ["Sc", 0.9668, 0.9454, 0.8767], ["Sc", 0.1043, 0.2515, 0.8324], ["O", 0.502, 0.0124, 0.648], ["O", 0.9996, 0.9017, 0.7696], ["Ga", 0.5398, 0.3129, 0.8256], ["Sc", 0.9803, 0.8779, 0.8115], ["O", 0.9612, 0.2854, 0.8531], ["O", 0.5291, 0.1836, 0.6925], ["O", 0.8423, 0.8067, 0.9069], ["O", 0.0062, 0.6856, 0.6942], ["O", 0.1484, 0.4712, 0.9135], ["Sc", 0.5714, 0.7348, 0.7633], ["O", 0.6718, 0.8487, 0.6479], ["Ga", 0.691, 0.5037, 0.7729], ["Ga", 0.2562, 0.7967, 0.8215], ["O", 0.3179, 0.458, 0.7549], ["O", 0.3409, 0.1741, 0.6483], ["O", 0.479, 0.2739, 0.864], ["Sc", 0.9897, 0.2587, 0.9293], ["O", 0.8328, 0.339, 0.6976], ["Sc", 0.3533, 0.8655, 0.7463], ["O", 0.8153, 0.8801, 0.8365], ["O", 0.1782, 0.8541, 0.6491], ["O", 0.3258, 0.6559, 0.9593], ["O", 0.1664, 0.0244, 0.6957], ["Sc", 0.6784, 0.6843, 0.6742], ["O", 0.0964, 0.0624, 0.8397], ["Sc", 0.4668, 0.8428, 0.9387], ["Ga", 0.8337, 0.0231, 0.6729], ["Ga", 0.4407, 0.4176, 0.8724], ["Ga", 0.8069, 0.4061, 0.9373], ["O", 0.0128, 0.0176, 0.6469], ["O", 0.6115, 0.5901, 0.7519], ["O", 0.1645, 0.9836, 0.8957], ["O", 0.8406, 0.8676, 0.6904], ["O", 0.8545, 0.1334, 0.959], ["O", 0.7063, 0.4791, 0.92], ["Sc", 0.1693, 0.6834, 0.6731], ["Sc", 0.0016, 0.8523, 0.6737], ["Ga", 0.8244, 0.2719, 0.8272], ["O", 0.8253, 0.6667, 0.8067], ["O", 0.9555, 0.0873, 0.9066], ["O", 0.2772, 0.2036, 0.751], ["Sc", 0.2948, 0.1013, 0.8507], ["Sc", 0.1657, 0.7997, 0.8807], ["Ga", 0.6728, 0.1688, 0.6669], ["O", 0.5615, 0.7374, 0.8079], ["O", 0.096, 0.7749, 0.8032], ["O", 0.8636, 0.5406, 0.7597], ["O", 0.5683, 0.4658, 0.8059], ["Sc", 0.8465, 0.5142, 0.6748], ["O", 0.1854, 0.5214, 0.6958], ["O", 0.81, 0.15, 0.6459], ["O", 0.3036, 0.7956, 0.9117], ["Sc", 0.5168, 0.3486, 0.6696], ["Sc", 0.9579, 0.4299, 0.766], ["O", 0.339, 0.6823, 0.648], ["O", 0.6953, 0.0773, 0.8206], ["Sc", 0.0344, 0.7399, 0.7592], ["O", 0.6456, 0.8361, 0.9566], ["O", 0.4763, 0.4827, 0.9619], ["O", 0.9732, 0.7728, 0.8586], ["O", 0.6543, 0.3155, 0.9622], ["Sc", 0.4445, 0.3885, 0.7364], ["Sc", 0.3077, 0.474, 0.9373], ["O", 0.6802, 0.2901, 0.8119], ["Sc", 0.1698, 0.1867, 0.6711], ["Sc", 0.1429, 0.6456, 0.9364], ["Sc", 0.653, 0.2193, 0.73], ["Ga", 0.7041, 0.9224, 0.8135], ["O", 0.3897, 0.3908, 0.9104], ["O", 0.999, 0.1901, 0.6861], ["O", 0.5883, 0.3353, 0.7509], ["O", 0.5085, 0.6767, 0.6911], ["O", 0.3359, 0.1651, 0.9579], ["O", 0.2897, 0.3568, 0.8484], ["Sc", 0.6598, 0.6518, 0.828], ["Sc", 0.8131, 0.6181, 0.8886], ["O", 0.5194, 0.0514, 0.7522], ["Sc", 0.5116, 0.8485, 0.6755], ["O", 0.1445, 0.6329, 0.7554], ["O", 0.8418, 0.6801, 0.6482], ["O", 0.6788, 0.0299, 0.6927], ["O", 0.7419, 0.934, 0.7734], ["Ga", 0.004, 0.3445, 0.7001], ["O", 0.037, 0.2216, 0.7907], ["O", 0.97, 0.4951, 0.9609], ["O", 0.3583, 0.3533, 0.6944], ["O", 0.8651, 0.3229, 0.9113], ["O", 0.0071, 0.9716, 0.9606], ["O", 0.1556, 0.8195, 0.9597], ["O", 0.3426, 0.8508, 0.6957], ["O", 0.5142, 0.5135, 0.6465], ["Sc", 0.8416, 0.9406, 0.9366], ["O", 0.067, 0.3724, 0.7387], ["O", 0.0113, 0.6316, 0.9052], ["O", 0.3962, 0.1403, 0.8125], ["O", 0.6701, 0.506, 0.6915], ["O", 0.3027, 0.9276, 0.8509], ["O", 0.9587, 0.4365, 0.8082], ["Ga", 0.2456, 0.5602, 0.7366], ["O", 0.0089, 0.5291, 0.6485], ["Sc", 0.0005, 0.4578, 0.8799], ["Sc", 0.3405, 0.0156, 0.6759], ["Ga", 0.1584, 0.2775, 0.7575], ["Sc", 0.5108, 0.3538, 0.9387], ["O", 0.8059, 0.2234, 0.7579], ["Ga", 0.8795, 0.1056, 0.7617], ["Sc", 0.3474, 0.5162, 0.6702], ["O", 0.0159, 0.1109, 0.7386], ["O", 0.6168, 0.5744, 0.8679], ["O", 0.1998, 0.9028, 0.7415], ["O", 0.1438, 0.6486, 0.8493], ["O", 0.4807, 0.9869, 0.9609], ["O", 0.2059, 0.3527, 0.6457], ["Ga", 0.133, 0.0275, 0.7391], ["Sc", 0.9504, 0.5994, 0.8275], ["O", 0.6814, 0.3339, 0.6472], ["Sc", 0.5319, 0.0827, 0.7948], ["Sc", 0.1788, 0.9921, 0.9393], ["O", 0.418, 0.7275, 0.7411], ["O", 0.391, 0.8727, 0.7943], ["O", 0.8465, 0.4802, 0.8612], ["O", 0.1565, 0.3262, 0.9599]]}, "definitions": "The barrier for holes is the channel's valence edge less the insulator's, and that for electrons is the insulator's conduction edge less the channel's. By our own rule, the glass's valence edge passes over one filled level for every 20 anions, which in oxides usually puts it 0.2 to 0.7 eV under the highest, and with nitrogen can put it further. Its conduction edge passes over up to as many empty levels that are spread over fewer than ten atoms.", "run_times": ["r²SCAN and HSE06 on the channel's crystal (4 atoms): 11 s on 16 vCPUs (Intel Xeon).", "melt, quench and vibrations of the glass with PET-MAD, 6 runs (110 atoms): 2,546 to 2,725 s each on 4 vCPUs (Intel Xeon).", "r²SCAN relaxation of the glass in the DFT code, 6 runs (110 atoms): 106 to 721 s each on 16 vCPUs (AMD EPYC, Intel Xeon).", "levels of the glass in the DFT code, once with HSE06 and twice with dielectric-dependent PBE0, 6 runs (110 atoms): 258 to 551 s each on 16 vCPUs (AMD EPYC, Intel Xeon).", "melt and quench of the insulator on the channel with PET-MAD, 10 runs (292 atoms): 1,356 to 5,800 s each on 16 vCPUs (AMD EPYC).", "r²SCAN relaxation of the stack in the DFT code, 10 runs (382 atoms): 330 to 889 s each on 16 vCPUs (AMD EPYC, Intel Xeon)."]}